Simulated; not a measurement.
{"formula": "HgCd2Cl6", "space_group": "C2/m", "property": "relaxed structure and formation energy", "method": {"name": "r²SCAN+rVV10", "program": "dft", "known_error": "On layered crystals in our tests, it missed measured formation enthalpies by 0.08 eV per atom and volumes by 1.9% on average. Its competing phases and elements may have used any of our builds. Put on one zero, their energies agreed within 0.13 meV per atom in nine of ten, but about one magnetic run in fifty ended in another state."}, "notes": ["A learned potential took the relaxation's first steps, and DFT finished it. No distortion of lower symmetry was looked for, except any that an order of spins or orbitals brings, so the crystal may be unstable against one.", "The values with spin–orbit coupling rest on a further run, with no atom moved. All the others leave it out.", "The hull is built from a list of measured and predicted phases of these elements, in the same method. Most of those were relaxed by a learned potential and then loosely by DFT, which in a few left the potential's cell as it was.", "A label such as Cl1 counts that element's sites, in the structure's order.", "The formation energy is relative to solid Hg, hcp Cd and Cl₂ molecules.", "Our list of phases has no other structure of this formula, so none was compared.", "The gap of a halide in r²SCAN+rVV10 is typically 25 to 35% too narrow, by our tests."], "structure": {"cell": {"a": 13.406, "b": 3.848, "c": 8.859, "beta": 101.2}, "sites": [["Hg", "2a", 0, 0, 0], ["Cd", "4i", 0.3335, 0, 0.6649], ["Cl", "4i", 0.0297, 0, 0.3095], ["Cl", "4i", 0.304, 0, 0.3617], ["Cl", "4i", 0.3587, 0, 0.9679]], "relaxed_in": "r²SCAN+rVV10", "before_relaxation": {"source": "a calculated one from the Alexandria database", "space_group": "C2/m", "cell": {"a": 14.352, "b": 3.926, "c": 9.304, "beta": 104.55}, "sites": [["Hg", "2a", 0, 0, 0], ["Cd", "4i", 0.333, 0, 0.6642], ["Cl", "4i", 0.0363, 0, 0.3024], ["Cl", "4i", 0.2978, 0, 0.3684], ["Cl", "4i", 0.3653, 0, 0.9611]]}}, "values": {"formation_energy_eV_per_atom": -1.223, "energy_above_hull_meV_per_atom": 11, "cohesive_energy_eV_per_atom": 2.48, "band_gap_eV": 2.95, "gap_is_direct": false, "least_direct_gap_eV": 3.17, "density_g_per_cm3": 4.73, "volume_Å3_per_atom": 24.9, "magnetic_order": "none", "formation_energy_with_spin_orbit_eV_per_atom": -1.217, "band_gap_with_spin_orbit_eV": 2.9, "least_direct_gap_with_spin_orbit_eV": 3.13, "dimensions_of_bonding": 2, "is_polar": false, "nearest_neighbours_Å": {"Cd–Cl": 2.64, "Hg–Cl": 2.68}, "neighbours": {"Hg": "6 Cl (4 at 2.68 and 2 at 2.69 Å) [HgCl₆ octahedron, angles 86 to 94°]", "Cd": "6 Cl at 2.64 Å [CdCl₆ octahedron, angles 86 to 94°]", "Cl1": "2 Cd at 2.64 Å and 1 Hg at 2.69 Å", "Cl2": "3 Cd at 2.64 Å", "Cl3": "1 Cd at 2.64 Å and 2 Hg at 2.68 Å"}, "shortest_distances_of_other_pairs_Å": {"Cd–Cd": 3.83, "Hg–Hg": 3.85, "Hg–Cd": 3.86}, "lowest_mixture_of_other_formulas": [{"formula": "CdCl2", "space_group": "R-3m", "share_of_atoms": 0.667, "formation_energy_eV_per_atom": -1.429, "structure_is_from": "the Materials Project"}, {"formula": "HgCl2", "space_group": "Pnma", "share_of_atoms": 0.333, "formation_energy_eV_per_atom": -0.845, "structure_is_from": "the Materials Project"}], "energy_above_that_mixture_meV_per_atom": 11}, "notes_on_the_results": {"notes": ["Through its 6 Cl, Hg shares edges with 2 Hg and 4 Cd. Through its 6 Cl, Cd shares edges with 2 Hg and 4 Cd.", "The strongest bonds, judged by their lengths, form layers, and the shortest contact between those is Cl–Cl at 3.62 Å.", "No moments survive from a start with parallel spins.", "The band gap is indirect, from the zone-boundary point k = (1, 0, −0.5) to Γ. The least direct gap lies at Γ. Here k is in the reciprocal axes of the conventional cell."]}, "run_times": {"relaxation_and_ground_state": ["The learned potential PET-MAD, first guess at the structure, which DFT may not use (9 atoms): 10 s on 4 vCPUs (AMD EPYC).", "r²SCAN+rVV10 single point, 2 runs (9 atoms): 9 s (30 k-points) and 17 s (48 k-points, spin-polarised) on 4 vCPUs (Intel Xeon).", "r²SCAN+rVV10 relaxation, 2 runs (9 atoms): 9 s (200 k-points, 2 steps) and 11 s (48 k-points, 8 steps) on 16 vCPUs (Intel Xeon).", "r²SCAN+rVV10 single point with band energies (9 atoms, 48 k-points, bands at 88 k-points): 11 s on 16 vCPUs (Intel Xeon).", "r²SCAN+rVV10 single point with band energies, 2 runs (9 atoms, 48 k-points): 14 s (bands at 41 k-points) and 16 s (bands at 11 k-points) on 4 vCPUs (Intel Xeon).", "r²SCAN+rVV10+SOC single point with band energies (9 atoms, 30 k-points, bands at 10 k-points): 9 s on 16 vCPUs (Intel Xeon).", "Together these used 15 vCPU-minutes."]}}